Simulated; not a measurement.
{"formula": "SrCuSn", "space_group": "Imm2", "property": "relaxed structure and formation energy", "method": {"name": "r²SCAN", "program": "dft", "known_error": "On alloys and other crystals with few anions or none in our tests, it missed measured formation enthalpies by 0.05 eV per atom and volumes by 1.5% on average. Its competing phases and elements may have used any of our builds. Put on one zero, their energies agreed within 0.13 meV per atom in nine of ten, but about one magnetic run in fifty ended in another state."}, "notes": ["A learned potential took the relaxation's first steps, and DFT finished it. No distortion of lower symmetry was looked for, except any that an order of spins or orbitals brings, so the crystal may be unstable against one.", "The values with spin–orbit coupling rest on a further run, with no atom moved. All the others leave it out.", "The hull is built from a list of measured and predicted phases of these elements, in the same method. Most of those were relaxed by a learned potential and then loosely by DFT, which in a few left the potential's cell as it was.", "In our tests the cohesive energies of 22 transition metals missed by 0.4 eV per atom on average, and a compound carries its elements' errors in proportion.", "The states at the Fermi level are averaged over about 0.1 eV.", "A label such as Sr1 counts that element's sites, in the structure's order.", "The formation energy is relative to fcc Sr (ferromagnetic in r²SCAN, unlike the real metal; the moments lower that metal by about 8 meV per Sr atom), fcc Cu and grey Sn.", "r²SCAN puts grey tin, the reference for Sn, about 0.1 eV per atom too far below white tin, the metal (against the real difference in Mehl et al., arXiv:2010.07168). So a metal's formation energy can be about 0.1 eV too high for each Sn atom, as our fit to measured intermetallics also finds, with a wide scatter. That changes its energy above the hull only where elemental Sn is a competing phase."], "values": {"formation_energy_eV_per_atom": -0.449, "energy_above_hull_meV_per_atom": 81, "cohesive_energy_eV_per_atom": 3.43, "band_gap_eV": 0.0, "states_at_fermi_level_per_eV_per_atom": 0.39, "unenhanced_sommerfeld_coefficient_mJ_per_K2_per_mol_of_atoms": 0.91, "density_g_per_cm3": 6.03, "volume_Å3_per_atom": 24.76, "magnetic_order": "none", "formation_energy_with_spin_orbit_eV_per_atom": -0.449, "band_gap_with_spin_orbit_eV": 0.0, "states_at_fermi_level_with_spin_orbit_per_eV_per_atom": 0.39, "dimensions_of_bonding": 3, "is_polar": true, "nearest_neighbours_Å": {"Cu–Sn": 2.72, "Sr–Cu": 3.18, "Sr–Sn": 3.28}, "neighbours": {"Sr1": "6 Sn (4 at 3.30 and 2 at 3.36 Å), 6 Cu (4 at 3.55 and 2 at 3.56 Å) and 4 Sr (2 at 3.94 and 2 at 4.03 Å)", "Sr2 and Sr3": "6 Cu at 3.18 to 3.59 Å, 6 Sn at 3.28 to 3.51 Å and 4 Sr at 3.94 to 4.08 Å", "Sr4": "6 Cu (2 at 3.22, 1 at 3.31 and 3 at 3.42 Å), 6 Sn at 3.30 to 3.44 Å and 4 Sr (1 at 3.95, 2 at 4.05 and 1 at 4.08 Å)", "Cu1": "3 Sn (1 at 2.72 and 2 at 2.73 Å), 6 Sr at 3.18 to 3.56 Å and 1 Cu at 3.44 Å", "Cu2 and Cu3": "4 Sn at 2.72 to 2.94 Å and 6 Sr at 3.22 to 3.59 Å", "Sn1": "4 Cu (3 at 2.72 and 1 at 2.94 Å) and 6 Sr at 3.30 to 3.51 Å", "Sn2": "4 Cu (2 at 2.72, 1 at 2.85 and 1 at 2.94 Å) and 6 Sr at 3.28 to 3.44 Å", "Sn3": "3 Cu (2 at 2.73 and 1 at 2.86 Å), 1 Sn at 3.05 Å and 6 Sr at 3.30 to 3.46 Å"}, "lowest_mixture_of_other_formulas": [{"formula": "SrSn", "space_group": "Cmcm", "share_of_atoms": 0.667, "formation_energy_eV_per_atom": -0.795, "structure_is_from": "the Materials Project"}, {"formula": "Cu", "share_of_atoms": 0.333}], "energy_above_that_mixture_meV_per_atom": 81}, "structure": {"cell": {"a": 4.702, "b": 23.51, "c": 8.062}, "sites": [["Sr", "2a", 0, 0, 0], ["Sr", "2b", 0, 0.5, 0.0935], ["Sr", "4d", 0, 0.1643, 0.0946], ["Sr", "4d", 0, 0.3293, 0.0028], ["Cu", "4d", 0, 0.0731, 0.3861], ["Cu", "4d", 0, 0.2281, 0.7173], ["Cu", "4d", 0, 0.3946, 0.3816], ["Sn", "4d", 0, 0.1032, 0.7114], ["Sn", "4d", 0, 0.2698, 0.3859], ["Sn", "4d", 0, 0.4351, 0.7157]], "relaxed_in": "r²SCAN", "before_relaxation": {"source": "a guess, made by putting other elements into another crystal's structure, and relaxing or resizing it with learned potentials", "space_group": "Imm2", "cell": {"a": 4.711, "b": 23.529, "c": 8.028}, "sites": [["Sr", "2a", 0, 0, 0], ["Sr", "2b", 0, 0.5, 0.0928], ["Sr", "4d", 0, 0.164, 0.0922], ["Sr", "4d", 0, 0.329, 0.0015], ["Cu", "4d", 0, 0.0727, 0.3843], ["Cu", "4d", 0, 0.2292, 0.7115], ["Cu", "4d", 0, 0.3949, 0.3817], ["Sn", "4d", 0, 0.1027, 0.7095], ["Sn", "4d", 0, 0.2699, 0.3841], ["Sn", "4d", 0, 0.4349, 0.7142]]}}, "notes_on_the_results": {"notes": ["Another structure of this formula, one built by analogy with a form of SrCuSi, in space group P6_3/mmc, lies 4 meV per atom above the crystal, which counts as a tie, and its volume is about 10% larger.", "The relaxed crystal is itself among the listed phases, one built by analogy with a form of CaCuSn.", "No lower state came from starting with parallel or opposed spins."]}, "run_times": {"relaxation_and_ground_state": ["The learned potential PET-MAD, first guess at the structure, which DFT may not use (18 atoms): 12 s on 4 vCPUs (AMD EPYC).", "r²SCAN single point, 2 runs (18 atoms): 33 s (25 k-points, spin-polarised) and 40 s (96 k-points, light settings) on 4 vCPUs (Intel Xeon).", "r²SCAN single point, 10 runs: from 12 s (18 atoms, 96 k-points, spin-polarised, light settings) to 2.0 min (36 atoms, 64 k-points, spin-polarised, light settings) on 16 vCPUs, summing to 6.0 min.", "r²SCAN relaxation (18 atoms, 96 k-points, 5 steps): 56 s on 16 vCPUs (AMD EPYC).", "r²SCAN single point with band energies (18 atoms, 135 k-points, bands at 93 k-points): 46 s on 16 vCPUs (Intel Xeon).", "r²SCAN single point with density of states (18 atoms, 48 k-points, 384-point k-mesh for the density of states): 16 s on 16 vCPUs (AMD EPYC).", "r²SCAN+SOC single point with density of states (18 atoms, 48 k-points, 384-point k-mesh for the density of states): 3.0 min on 16 vCPUs (Intel Xeon).", "Together these used 3.0 vCPU-hours."]}}